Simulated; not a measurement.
{"series": "F going under hexagonal MoSi₂(10-11)", "what_changes": "the coverage", "about": "These values are gathered from the members' own records, and the series may have further members that aren't given here. A pair of members is compared in the methods that have both. The methods disagree on it if two put it in opposite orders, each by more than any stated margin, and it's otherwise too close to tell if one is within that margin. Signs are counted likewise. A percentage is null where the mean size is within the margin. Agreement between methods doesn't show that they're right.", "quantities": [{"quantity": "the shallow state's energy over that on the face, in eV", "methods_and_checks": ["Plane-wave PAW DFT in VASP 6.6.1, with its usual datasets at 450 eV. rev-vdW-DF2 made the structures, from the proposals of the learned potential PET-MAD. RPBE, BEEF-vdW and r²SCAN+rVV10 are single points on those, with all lengths scaled to each one's own lattice. The face is an ideal one, in a small cell with no other defect, and energies are electronic unless they say otherwise. The shallow zone is the first 2 to 3 Å under the face, and the deep one the next as many. The values are for one atom going under, while any others stay on the face. Our check against measurements, mostly quoted ones, had only lone atoms in pure metals, with no halogen and only two on a lattice site. It added the interstitials' zero-point energies. For the deepest H's energy against the enthalpy of solution in the bulk, in 14 cases (H), rev-vdW-DF2 was off by a mean 0.11 eV (24% of their mean size), and by 21% in the changes between them, which met our mark. The first figure is 42% in RPBE, 52% in BEEF-vdW and 23% in r²SCAN+rVV10. For the face's state against the deepest, beside the enthalpy of segregation, in 15 cases (C, S, Si and H), rev-vdW-DF2 was off by a mean 0.29 eV (23% of their mean size), and by 56% in the changes between them, which missed our mark. The first figure is 25% in RPBE, 25% in BEEF-vdW and 30% in r²SCAN+rVV10. Those on a lattice site were off by 0.70 eV (50%) and 0.75 eV (79%), against measurements that we had marked beforehand as weak. For the barriers against measured ones, most of which are of diffusion in the bulk and were set beside the inner hop's, in 15 cases (C, H, N and O), rev-vdW-DF2 was off by a mean 0.24 eV (18% of their mean size), and by 34% in the changes between them, which missed our mark. The first figure is 17% in RPBE, 19% in BEEF-vdW and 19% in r²SCAN+rVV10."], "members": [{"member": "1.4 on each nm²", "note": "The deep state isn't the lowest that was found. A structure with one of the film's atoms moved by over 1.5 Å lies 0.15 eV lower, in rev-vdW-DF2 on the structures' mesh, and such structures weren't sought for themselves. The top before the deep state is mainly a motion of other atoms than the one that goes in, so its prefactors are rough.", "rev-vdW-DF2": 4.44, "RPBE": 4.77, "BEEF-vdW": 4.72, "r²SCAN+rVV10": 4.65}, {"member": "5.6 on each nm²", "note": "The shallow state isn't the lowest that was found. A structure with one of the film's atoms moved by over 1.5 Å lies 0.81 eV lower, in rev-vdW-DF2 on the structures' mesh, and such structures weren't sought for themselves. The deep state isn't the lowest that was found. A structure with one of the film's atoms moved by over 1.5 Å lies 0.65 eV lower, in rev-vdW-DF2 on the structures' mesh, and such structures weren't sought for themselves. The top before the shallow state is mainly a motion of other atoms than the one that goes in, so its prefactors are rough. The top before the deep state is mainly a motion of other atoms than the one that goes in, so its prefactors are rough.", "rev-vdW-DF2": 4.61, "RPBE": 5.02, "BEEF-vdW": 4.94, "r²SCAN+rVV10": 4.89}, {"member": "9.8 on each nm²", "note": "The state on the face isn't the lowest that was found. A structure with one of the film's atoms moved by over 1.5 Å lies 0.55 eV lower, in rev-vdW-DF2 on the structures' mesh, and such structures weren't sought for themselves. The shallow state has a whole plane of the film shifted sideways by 0.5 Å, so its energy may depend on the slab's size. The deep state isn't the lowest that was found. A structure with one of the film's atoms moved by over 1.5 Å lies 0.51 eV lower, in rev-vdW-DF2 on the structures' mesh, and such structures weren't sought for themselves. The top before the shallow state has a whole plane of the film shifted sideways by 0.3 Å, so its energy may depend on the slab's size.", "rev-vdW-DF2": 3.82, "RPBE": 4.03, "BEEF-vdW": 4.04, "r²SCAN+rVV10": 4.18}], "agreement": {"margin": 0.05, "all methods": {"on_each_member's_sign": {"agree": 3, "disagree": 0}, "on_each_pair's_order": {"agree": 3, "disagree": 0}}, "RPBE against rev-vdW-DF2": {"on_each_member's_sign": {"agree": 3, "disagree": 0}, "on_each_pair's_order": {"agree": 3, "disagree": 0}, "mean_difference": 0.317, "mean_absolute_difference_as_percent_of_the_mean_size": 7.4, "mean_absolute_difference_in_changes_between_members_as_percent_of_their_mean_size": 25.3}, "BEEF-vdW against rev-vdW-DF2": {"on_each_member's_sign": {"agree": 3, "disagree": 0}, "on_each_pair's_order": {"agree": 3, "disagree": 0}, "mean_difference": 0.277, "mean_absolute_difference_as_percent_of_the_mean_size": 6.4, "mean_absolute_difference_in_changes_between_members_as_percent_of_their_mean_size": 13.9}, "r²SCAN+rVV10 against rev-vdW-DF2": {"on_each_member's_sign": {"agree": 3, "disagree": 0}, "on_each_pair's_order": {"agree": 3, "disagree": 0}, "mean_difference": 0.283, "mean_absolute_difference_as_percent_of_the_mean_size": 6.6, "mean_absolute_difference_in_changes_between_members_as_percent_of_their_mean_size": 19.0}}}, {"quantity": "the deep state's energy over that on the face, in eV", "methods_and_checks": ["Plane-wave PAW DFT in VASP 6.6.1, with its usual datasets at 450 eV. rev-vdW-DF2 made the structures, from the proposals of the learned potential PET-MAD. RPBE, BEEF-vdW and r²SCAN+rVV10 are single points on those, with all lengths scaled to each one's own lattice. The face is an ideal one, in a small cell with no other defect, and energies are electronic unless they say otherwise. The shallow zone is the first 2 to 3 Å under the face, and the deep one the next as many. The values are for one atom going under, while any others stay on the face. Our check against measurements, mostly quoted ones, had only lone atoms in pure metals, with no halogen and only two on a lattice site. It added the interstitials' zero-point energies. For the deepest H's energy against the enthalpy of solution in the bulk, in 14 cases (H), rev-vdW-DF2 was off by a mean 0.11 eV (24% of their mean size), and by 21% in the changes between them, which met our mark. The first figure is 42% in RPBE, 52% in BEEF-vdW and 23% in r²SCAN+rVV10. For the face's state against the deepest, beside the enthalpy of segregation, in 15 cases (C, S, Si and H), rev-vdW-DF2 was off by a mean 0.29 eV (23% of their mean size), and by 56% in the changes between them, which missed our mark. The first figure is 25% in RPBE, 25% in BEEF-vdW and 30% in r²SCAN+rVV10. Those on a lattice site were off by 0.70 eV (50%) and 0.75 eV (79%), against measurements that we had marked beforehand as weak. For the barriers against measured ones, most of which are of diffusion in the bulk and were set beside the inner hop's, in 15 cases (C, H, N and O), rev-vdW-DF2 was off by a mean 0.24 eV (18% of their mean size), and by 34% in the changes between them, which missed our mark. The first figure is 17% in RPBE, 19% in BEEF-vdW and 19% in r²SCAN+rVV10."], "members": [{"member": "1.4 on each nm²", "note": "The deep state isn't the lowest that was found. A structure with one of the film's atoms moved by over 1.5 Å lies 0.15 eV lower, in rev-vdW-DF2 on the structures' mesh, and such structures weren't sought for themselves. The top before the deep state is mainly a motion of other atoms than the one that goes in, so its prefactors are rough.", "rev-vdW-DF2": 4.62, "RPBE": 4.94, "BEEF-vdW": 4.95, "r²SCAN+rVV10": 4.9}, {"member": "5.6 on each nm²", "note": "The shallow state isn't the lowest that was found. A structure with one of the film's atoms moved by over 1.5 Å lies 0.81 eV lower, in rev-vdW-DF2 on the structures' mesh, and such structures weren't sought for themselves. The deep state isn't the lowest that was found. A structure with one of the film's atoms moved by over 1.5 Å lies 0.65 eV lower, in rev-vdW-DF2 on the structures' mesh, and such structures weren't sought for themselves. The top before the shallow state is mainly a motion of other atoms than the one that goes in, so its prefactors are rough. The top before the deep state is mainly a motion of other atoms than the one that goes in, so its prefactors are rough.", "rev-vdW-DF2": 4.86, "RPBE": 5.21, "BEEF-vdW": 5.2, "r²SCAN+rVV10": 5.16}, {"member": "9.8 on each nm²", "note": "The state on the face isn't the lowest that was found. A structure with one of the film's atoms moved by over 1.5 Å lies 0.55 eV lower, in rev-vdW-DF2 on the structures' mesh, and such structures weren't sought for themselves. The shallow state has a whole plane of the film shifted sideways by 0.5 Å, so its energy may depend on the slab's size. The deep state isn't the lowest that was found. A structure with one of the film's atoms moved by over 1.5 Å lies 0.51 eV lower, in rev-vdW-DF2 on the structures' mesh, and such structures weren't sought for themselves. The top before the shallow state has a whole plane of the film shifted sideways by 0.3 Å, so its energy may depend on the slab's size.", "rev-vdW-DF2": 4.4, "RPBE": 4.54, "BEEF-vdW": 4.6, "r²SCAN+rVV10": 4.67}], "agreement": {"margin": 0.05, "all methods": {"on_each_member's_sign": {"agree": 3, "disagree": 0}, "on_each_pair's_order": {"agree": 3, "disagree": 0}}, "RPBE against rev-vdW-DF2": {"on_each_member's_sign": {"agree": 3, "disagree": 0}, "on_each_pair's_order": {"agree": 3, "disagree": 0}, "mean_difference": 0.27, "mean_absolute_difference_as_percent_of_the_mean_size": 5.8, "mean_absolute_difference_in_changes_between_members_as_percent_of_their_mean_size": 45.7}, "BEEF-vdW against rev-vdW-DF2": {"on_each_member's_sign": {"agree": 3, "disagree": 0}, "on_each_pair's_order": {"agree": 3, "disagree": 0}, "mean_difference": 0.29, "mean_absolute_difference_as_percent_of_the_mean_size": 6.3, "mean_absolute_difference_in_changes_between_members_as_percent_of_their_mean_size": 30.4}, "r²SCAN+rVV10 against rev-vdW-DF2": {"on_each_member's_sign": {"agree": 3, "disagree": 0}, "on_each_pair's_order": {"agree": 3, "disagree": 0}, "mean_difference": 0.283, "mean_absolute_difference_as_percent_of_the_mean_size": 6.1, "mean_absolute_difference_in_changes_between_members_as_percent_of_their_mean_size": 6.5}}}]}